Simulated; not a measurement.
{"title": "On bare amorphous Al₂O₃, NbF₅ hands one F to one Al atom, while the rest of it bonds to an O atom", "sort": "barrier of a ligand's transfer to an oxide", "process": "A model of a step in thermal atomic layer etching. Materials and reagents are varied systematically, so this pair needn't be a known or workable etch.", "equation": "O* + NbF₅ → O–NbF₄* + F*", "notation": "A star marks what is bound to the surface. Each gas is the one written molecule, though some would condense or form dimers, as those of Al and Ga do strongly.", "surface": "bare amorphous Al₂O₃. The reacting atom is one of the top Al atoms, chosen for its low coordination. It starts with 3 O as neighbours. Only paths that hand the ligand to that atom were searched.", "series": [{"series": "On oxides, NbF₅ hands one F to a metal atom, while the rest of it bonds to an O atom", "what_changes": "the surface", "here": "bare amorphous Al₂O₃"}, {"series": "On bare amorphous Al₂O₃, a reagent hands one F to one Al atom, while the rest of it bonds to an O atom", "what_changes": "the reagent", "here": "NbF₅"}], "method": {"slab": "The slab was cut from a glass that the learned potential PET-MAD-S 1.6 quenched from the melt, and that r²SCAN+rVV10 relaxed to zero stress. Its lower part is held, and carries three split water molecules. That potential placed the water, and annealed the slab, and r²SCAN+rVV10 then chose among several forms. For this record DFT relaxed all but the 52 held atoms of the slab's 99 (Al₃₆H₆O₅₇), in a periodic cell of 10.36 by 10.70 Å at 90° (1.11 nm²) that is 27.5 Å high.", "dft": "Plane-wave PAW DFT, with a cutoff of 570 eV (around which the plane waves fade out), the Γ point alone, Gaussian smearing of 0.02 eV and a dipole correction. Each gas is one molecule in a box, at the same cutoff. Structures were converged on r²SCAN+rVV10's own forces, to 0.03 eV/Å unless a doubt says otherwise, by our optimiser, in which a learned potential only chooses the next point. Each energy is then a single point with a search for lower electronic states, magnetic ones included. The values in HSE06-D3(BJ), rev-vdW-DF2, RPBE and ωB97M-V are such single points on r²SCAN+rVV10's structures, and not those methods' own minima or saddles. RPBE has no dispersion term, so can put a state that dispersion binds, as it does a large adsorbed molecule, far too high.", "search": "Paths were searched with the potential PET-MAD (PET-MAD-S 1.6, learned from r²SCAN without spin), with D3(BJ) added. From 40 choices of reacting atoms it relaxed 224 poses with the bonds half made, tried to climb from 33 of them to saddles, and drove the bonds from 20 other starts, and found 29 paths, repeats included. The choices were of these sorts: Nb goes to a bridging O of the same Al atom; Nb goes to a bridging O that isn't bonded to that Al atom. 3 of the lowest paths were then tried in DFT. The record gives one that runs downhill from the gas if there is one, and otherwise the lowest, preferring those without side reactions. Each saddle has a negative curvature in DFT, and was followed down on both sides. A lower path, or another reaction altogether, may exist. Any barrier between the gas and the path's start wasn't searched for in DFT.", "zero_point_terms": "They are harmonic, from the vibrations of 11 atoms at and around the reacting bonds, with all the others held.", "warnings": "The optimiser's points go through the program's interface for dynamics, which can warn of a trajectory's energy whenever the search jumps to an unrelated structure. A real change of electronic state at a given structure shows against its single point, and is then listed as a doubt."}, "known_errors": ["This sort of step hasn't been checked against measurements on surfaces.", "A search with twice the effort and another seed led DFT to a highest saddle or a product over 0.1 eV lower in 8 of 28 repeated cases (by up to 1.19 eV), and to another sort of outcome in 3. On bare oxides alone, it found a lower one in 4 of 7. A finer k-mesh changed 14 cases' energies by 0.003 eV on average (0.4% of their mean size), and by at most 0.01.", "Molecules and crystals passed our check of the changes between like cases, against measured or tabulated enthalpies, which include the vibrations that these energies lack. r²SCAN+rVV10's mean errors, with their shares of the enthalpies' mean size, were 0.17 eV (5%) for 19 sublimations of halides, 0.10 eV (9%) for 13 gaseous dimers and adducts, 0.31 eV (33%) for 9 gas reactions that each exchange two to four F for Cl (half of it from InF₃ alone) and 0.33 eV (35%) for 4 reactions that form gaseous acetylacetonates. In the first two groups its values mostly lie above the enthalpies. On r²SCAN+rVV10's structures the four shares were 4, 8, 50 and 52% in HSE06-D3(BJ); 11, 10, 39 and 46% in rev-vdW-DF2; 43, 42, 41 and 53% in RPBE; 4, 5, 35 and 24% in ωB97M-V.", "Energies are electronic ones, extrapolated to no smearing, with no zero-point, thermal or entropy terms and no spin–orbit coupling. They hold for this slab and coverage, and the slab's size wasn't varied for this case.", "Products in which the halogen has also taken the site of one of the surface's O weren't sought, so the series leave out the few that turned up. "], "doubts": ["This is one patch of 1.1 nm² of one glass, whose sites differ from each other and from other patches'.", "Some of these results are doubtful; see the notes after them."], "reacting_bonds": {"site_and_mechanism": "Nb goes to a bridging O of the same Al atom", "bonds_to_form": ["F104–Al88", "Nb100–O71"], "bonds_to_break": ["Nb100–F104"], "bonds_free_to_break_or_stay": ["O71–Al88"]}, "outcome": "One saddle was found on the path.", "values": [{"quantity": "barrier", "definition": "The energy of the saddle less that of the adsorbed complex. The path itself starts 0.09 eV above the latter, and no barrier between those two was calculated.", "eV": {"r²SCAN+rVV10": 0.5, "HSE06-D3(BJ)": 0.4, "rev-vdW-DF2": 0.41, "RPBE": 0.31, "ωB97M-V": 0.45}, "agreement": "The slab's 4 methods with dispersion span 0.10 eV, or 20% of r²SCAN+rVV10's value.", "zero_point_term_to_add_eV": {"r²SCAN+rVV10": -0.03}}, {"quantity": "saddle's energy from the gas", "definition": "The energy of the saddle less that of the reactants apart. It's negative where the saddle lies below the gas's level.", "eV": {"r²SCAN+rVV10": -2.64, "HSE06-D3(BJ)": -2.64, "rev-vdW-DF2": -2.27, "RPBE": -1.41, "ωB97M-V": -2.59}, "agreement": "The slab's 4 methods with dispersion agree on the sign, and span 0.37 eV, or 14% of r²SCAN+rVV10's value. RPBE, without dispersion, has the same sign as r²SCAN+rVV10.", "zero_point_term_to_add_eV": {"r²SCAN+rVV10": 0.03}}, {"quantity": "reverse barrier", "definition": "The energy of the saddle less that of the path's end.", "eV": {"r²SCAN+rVV10": 0.04, "HSE06-D3(BJ)": 0.02, "rev-vdW-DF2": 0.02, "RPBE": -0.1, "ωB97M-V": 0.05}, "agreement": "The slab's 4 methods with dispersion span 0.03 eV. RPBE, without dispersion, has the opposite sign to r²SCAN+rVV10.", "zero_point_term_to_add_eV": {"r²SCAN+rVV10": 0.0}}, {"quantity": "largest rise", "definition": "Each method's own largest rise from one state to a later one, between the reactants and the products, among the states that it calculated. In r²SCAN+rVV10 it's from the adsorbed complex to the saddle.", "eV": {"r²SCAN+rVV10": 0.5, "HSE06-D3(BJ)": 0.4, "rev-vdW-DF2": 0.41, "RPBE": 0.41, "ωB97M-V": 0.45}, "agreement": "The slab's 4 methods with dispersion span 0.10 eV, or 20% of r²SCAN+rVV10's value.", "zero_point_term_to_add_eV": {"r²SCAN+rVV10": -0.03}}, {"quantity": "adsorption energy", "definition": "The energy of the adsorbed complex less that of the reactants apart. It's negative where the gas binds. That state is a chemically bound adduct, with Nb100–O71 formed. Only places near the reacting sites were searched.", "eV": {"r²SCAN+rVV10": -3.14, "HSE06-D3(BJ)": -3.04, "rev-vdW-DF2": -2.68, "RPBE": -1.72, "ωB97M-V": -3.04}, "agreement": "The slab's 4 methods with dispersion agree on the sign, and span 0.46 eV, or 15% of r²SCAN+rVV10's value. RPBE, without dispersion, has the same sign as r²SCAN+rVV10.", "zero_point_term_to_add_eV": {"r²SCAN+rVV10": 0.07}}, {"quantity": "reaction energy", "definition": "The energy of the path's end less that of the reactants apart. It's negative where the step releases energy. The product is the minimum in which this path ends, and may not be the lowest.", "eV": {"r²SCAN+rVV10": -2.68, "HSE06-D3(BJ)": -2.66, "rev-vdW-DF2": -2.29, "RPBE": -1.32, "ωB97M-V": -2.65}, "agreement": "The slab's 4 methods with dispersion agree on the sign, and span 0.39 eV, or 15% of r²SCAN+rVV10's value. RPBE, without dispersion, has the same sign as r²SCAN+rVV10.", "zero_point_term_to_add_eV": {"r²SCAN+rVV10": 0.04}}, {"quantity": "reaction energy to the lowest product found", "definition": "The same equation's energy, to the lowest product of a separate search over sites and conformers, which a learned potential proposed and DFT relaxed. No path to that product was calculated. This case's series take this value. Its route or site: Nb goes to a bridging O that isn't bonded to that Al atom. In it Al88 is bonded to O82, O61, F105 and O71; O90 is bonded to Al75, Al89 and Nb100; Nb100 is bonded to F104, F103, F102, O71, O90 and F105; F101 is bonded to Al75. In that product the ligand is mainly on another metal atom than the reacting one.", "eV": {"r²SCAN+rVV10": -3.7, "HSE06-D3(BJ)": -3.62, "rev-vdW-DF2": -3.29, "RPBE": -2.35, "ωB97M-V": -3.62}, "agreement": "The slab's 4 methods with dispersion agree on the sign, and span 0.41 eV, or 11% of r²SCAN+rVV10's value. RPBE, without dispersion, has the same sign as r²SCAN+rVV10."}], "rate_constants": {"about": "log₁₀ of rates in s⁻¹ over one saddle at one site, by harmonic transition-state theory. Each takes its method's energies, and r²SCAN+rVV10's quantum vibrations of the atoms that the zero-point terms cover, with those under 50 cm⁻¹ raised to that. The spread is that of the methods with dispersion. It isn't the whole error, since tunnelling, other paths, anharmonic motion and the other atoms' entropy are left out. None is given where a barrier is too low for the theory, or from a molecule that the method binds by under 3kT. They haven't been checked against measurements, and aren't rates of growth or etching.", "tables": [{"of": "From the adsorbed complex over the saddle. The molecule can desorb instead, so this doesn't rank gases by how readily they react.", "rates": [{"celsius": 150, "log10_per_second": {"r²SCAN+rVV10": 7.8, "HSE06-D3(BJ)": 9.1, "rev-vdW-DF2": 8.9, "RPBE": 10.1, "ωB97M-V": 8.5}, "spread_in_decades": 1.3}, {"celsius": 250, "log10_per_second": {"r²SCAN+rVV10": 9.0, "HSE06-D3(BJ)": 10.0, "rev-vdW-DF2": 9.8, "RPBE": 10.8, "ωB97M-V": 9.5}, "spread_in_decades": 1.0}, {"celsius": 350, "log10_per_second": {"r²SCAN+rVV10": 9.7, "HSE06-D3(BJ)": 10.6, "rev-vdW-DF2": 10.5, "RPBE": 11.3, "ωB97M-V": 10.2}, "spread_in_decades": 0.9}]}, {"of": "Backwards from the path's end over the saddle.", "rates": [{"celsius": 150, "log10_per_second": {"r²SCAN+rVV10": null, "HSE06-D3(BJ)": null, "rev-vdW-DF2": null, "RPBE": null, "ωB97M-V": 11.8}}, {"celsius": 250, "log10_per_second": {"r²SCAN+rVV10": 12.1, "HSE06-D3(BJ)": null, "rev-vdW-DF2": null, "RPBE": null, "ωB97M-V": 12.0}}, {"celsius": 350, "log10_per_second": {"r²SCAN+rVV10": 12.2, "HSE06-D3(BJ)": null, "rev-vdW-DF2": null, "RPBE": null, "ωB97M-V": 12.0}}]}]}, "notes": ["The bond Nb100–O71 is already made at the path's start, so the reagent is chemically bound there, and any barrier to that bond's forming is unknown."], "states": {"about": "All of these are r²SCAN+rVV10's, unless a key names another method. An atom's number is its place in the cell, and a bonded neighbour is any atom within about 1.3 times the sum of the covalent radii, which at a saddle can be a mere contact. Energies count from the surface before the step, with any arriving gas far away. An imaginary wavenumber is from DFT's curvature along a direction that the optimiser's model gave, so its size is a lower limit. A slab's gap and edges are those of the whole thin slab at its k-points, surface states and underside included, so they aren't the material's own. Where a molecule has no bound empty level, its LUMO is a state of its box. The dipole is the whole cell's, and is positive where its positive end is on top. A bond is called parted once it's over a fifth longer than at first, so its atoms can still be bonded neighbours.", "in_order": [{"state": "the surface before the step", "is": "a minimum", "lengths_Å": {"O71–Al88": 1.67}, "bonded_neighbours_Å": {"O71": "Al88 1.67, Al89 1.77", "Al88": "O71 1.67, O82 1.67, O61 1.76"}, "bader_charges_e": {"O71": -1.68, "Al88": 2.54}, "gap_eV": {"r²SCAN+rVV10": 4.33, "HSE06-D3(BJ)": 5.39}, "band_edges_from_the_vacuum_eV": {"r²SCAN+rVV10": {"highest_filled": -7.2, "lowest_empty": -2.87}, "HSE06-D3(BJ)": {"highest_filled": -8.03, "lowest_empty": -2.64}}, "dipole_e_Å": -0.65}, {"state": "the arriving gas", "is": "a molecule of NbF₅", "lengths_Å": {"Nb100–F104": 1.84}, "bonded_neighbours_Å": {"Nb100": "F104 1.84, F103 1.84, F105 1.84, F102 1.87, F101 1.87", "F104": "Nb100 1.84"}, "bader_charges_e": {"Nb100": 3.08, "F104": -0.6}, "homo_lumo_gap_eV": {"r²SCAN+rVV10": 6.54, "HSE06-D3(BJ)": 8.02}}, {"state": "the adsorbed complex", "is": "a minimum off the path, the lowest that was found with the gas whole, which may lie at another site", "energy_eV": -3.14, "lengths_Å": {"Nb100–F104": 2.07, "F101–Al88": 1.73, "Nb100–O71": 2.06}, "bonded_neighbours_Å": {"O71": "Al88 1.75, Al89 1.87, Nb100 2.06", "Al88": "O82 1.68, O71 1.75, O61 1.78, F101 1.73", "Nb100": "F103 1.84, F102 1.85, F105 1.86, F104 2.07, F101 2.28, O71 2.06, O90 2.16", "F101": "Al88 1.73, Nb100 2.28", "F104": "Al89 1.91, Nb100 2.07"}, "bader_charges_e": {"O71": -1.5, "Al88": 2.59, "Nb100": 3.05, "F101": -0.83, "F104": -0.78, "sum over the atoms from the gas": -0.38}, "gap_eV": {"r²SCAN+rVV10": 3.88, "HSE06-D3(BJ)": 5.11}, "dipole_e_Å": -1.23, "other_bonds_since_the_reactants": "Al63–O77, Al88–F101, Al89–F104 and O90–Nb100 formed, and Al54–O90 and Nb100–F101 parted"}, {"state": "the path's start", "is": "a minimum", "energy_eV": -3.05, "lengths_Å": {"F104–Al88": 1.75, "Nb100–O71": 1.91, "Nb100–F104": 2.23, "O71–Al88": 1.79}, "other_bonds_since_the_reactants": "Al89–F103 formed"}, {"state": "the saddle", "is": "a saddle", "energy_eV": -2.64, "lengths_Å": {"F104–Al88": 1.67, "Nb100–O71": 1.88, "Nb100–F104": 3.27, "O71–Al88": 1.82}, "angles_deg": {"Nb100–F104–Al88": 77, "O71–Al88–F104": 98, "F104–Nb100–O71": 53, "Al88–O71–Nb100": 126}, "imaginary_wavenumber_per_cm": 43, "bonded_neighbours_Å": {"O71": "Al88 1.82, Al89 2.02, Nb100 1.88", "Al88": "F104 1.67, O82 1.69, O61 1.78, O71 1.82", "Nb100": "F102 1.82, F105 1.85, F101 1.85, F103 1.98, O71 1.88", "F104": "Al88 1.67"}, "bader_charges_e": {"O71": -1.39, "Al88": 2.59, "Nb100": 3.03, "F104": -0.89, "sum over the atoms from the gas": -0.41}, "gap_eV": {"r²SCAN+rVV10": 2.76, "HSE06-D3(BJ)": 3.97}, "dipole_e_Å": -0.68, "other_bonds_since_the_reactants": "Al89–F103 formed"}, {"state": "the path's end", "is": "a minimum", "energy_eV": -2.68, "lengths_Å": {"F104–Al88": 1.66, "Nb100–O71": 1.89, "Nb100–F104": 3.68, "O71–Al88": 1.83}, "bonded_neighbours_Å": {"O71": "Al88 1.83, Al89 2.02, Nb100 1.89", "Al88": "F104 1.66, O82 1.70, O61 1.79, O71 1.83", "Nb100": "F102 1.82, F101 1.85, F105 1.86, F103 1.98, O71 1.89, O78 2.57", "F104": "Al88 1.66"}, "bader_charges_e": {"O71": -1.4, "Al88": 2.59, "Nb100": 3.03, "F104": -0.89, "sum over the atoms from the gas": -0.43}, "gap_eV": {"r²SCAN+rVV10": 2.85, "HSE06-D3(BJ)": 4.07}, "dipole_e_Å": -0.76, "other_bonds_since_the_reactants": "O78–Nb100 and Al89–F103 formed"}]}, "structures": {"about": "Positions in Å of the reacting groups and the atoms that hold them, with the vacuum along +z. The minima and saddles are r²SCAN+rVV10's. The slab is periodic in its plane, so two bonded atoms may be printed a cell apart.", "the path's start": "O61 11.10 5.58 14.85; O71 8.84 7.01 16.02; O78 6.46 7.07 14.86; O82 11.61 8.16 15.54; Al88 10.63 6.87 15.94; Al89 7.62 5.64 15.18; Nb100 8.39 7.03 17.88; F101 9.27 8.59 18.33; F102 8.60 5.89 19.30; F103 7.17 5.63 17.05; F104 10.52 6.41 17.63; F105 6.80 7.91 18.17", "the saddle": "O61 11.08 5.57 14.87; O71 8.81 6.96 16.02; O78 6.48 7.08 14.88; O82 11.47 8.18 15.33; Al88 10.64 6.87 16.00; Al89 7.62 5.59 15.13; Nb100 7.74 7.52 17.45; F101 8.30 9.27 17.25; F102 8.33 7.15 19.14; F103 7.01 5.72 17.05; F104 10.86 6.56 17.62; F105 5.97 8.05 17.55", "the path's end": "O61 11.08 5.58 14.85; O71 8.80 6.94 16.05; O78 6.49 7.10 14.94; O82 11.45 8.18 15.35; Al88 10.63 6.86 16.02; Al89 7.64 5.57 15.13; Nb100 7.50 7.59 17.25; F101 7.87 9.35 16.82; F102 8.17 7.50 18.94; F103 6.96 5.70 17.03; F104 10.97 6.45 17.59; F105 5.68 7.92 17.45"}, "notes_on_the_results": {"doubts": ["By the adsorbed complex, Al63–O77 formed too. The equation doesn't show that, and the energies include it.", "In the adsorbed complex a ligand has all but passed to the reacting atom, so the adsorption energy includes most of its transfer."]}, "run_times": ["search for a molecule's low forms with the learned potential OrbMol-v2 (6 atoms): 16 s on 8 vCPUs (AMD EPYC).", "search for the step's paths with the learned potential PET-MAD and D3(BJ) (105 atoms): 3,754 s on 16 vCPUs (Intel Xeon).", "r²SCAN+rVV10 relaxation, with the learned potential PET-MAD choosing the steps, 8 runs (99 to 105 atoms): 49 to 198 s each on 16 vCPUs (AMD EPYC, Intel Xeon).", "r²SCAN+rVV10 single point, with a search for lower electronic states, 11 runs (99 to 105 atoms): 60 to 163 s each on 16 vCPUs (AMD EPYC, Intel Xeon).", "r²SCAN+rVV10 relaxation of a molecule in the DFT code, with the learned potential PET-MAD choosing the steps (6 atoms): 18 s on 8 vCPUs (AMD EPYC).", "r²SCAN+rVV10 single point of a molecule in the DFT code, with a search for lower electronic states (6 atoms): 21 s on 8 vCPUs (AMD EPYC).", "r²SCAN+rVV10 search for saddles and their ends in the DFT code, with the learned potential PET-MAD choosing the steps (105 atoms): 437 s on 16 vCPUs (AMD EPYC).", "search for the lowest product with the learned potential PET-MAD and D3(BJ) (105 atoms): 467 s on 16 vCPUs (Intel Xeon).", "rev-vdW-DF2 single point, with a search for lower electronic states, 2 runs (99 to 105 atoms): 32 to 67 s each on 16 vCPUs (AMD EPYC, AMD EPYC 9755).", "RPBE single point, with a search for lower electronic states, 2 runs (99 to 105 atoms): 17 to 32 s each on 16 vCPUs (AMD EPYC, AMD EPYC 9755).", "HSE06-D3(BJ) single point, with a search for lower electronic states (105 atoms): 16 s on one H100.", "ωB97M-V single point, with a search for lower electronic states (105 atoms): 27 s on one H100.", "rev-vdW-DF2 single point of a molecule in the DFT code, with a search for lower electronic states (6 atoms): 17 s on 8 vCPUs (AMD EPYC).", "RPBE single point of a molecule in the DFT code, with a search for lower electronic states (6 atoms): 10 s on 8 vCPUs (AMD EPYC).", "HSE06-D3(BJ) single point of a molecule in the DFT code, with a search for lower electronic states (6 atoms): 21 s on 8 vCPUs (AMD EPYC).", "ωB97M-V single point of a molecule in the DFT code, with a search for lower electronic states (6 atoms): 43 s on 8 vCPUs (AMD EPYC).", "HSE06-D3(BJ) single point, with a search for lower electronic states (99 atoms): 11 s on one H200.", "ωB97M-V single point, with a search for lower electronic states (99 atoms): 18 s on one H200.", "rev-vdW-DF2 single points on 3 structures in the DFT code, with a search for lower electronic states (105 atoms): 122 s on 16 vCPUs (AMD EPYC).", "RPBE single points on 3 structures in the DFT code, with a search for lower electronic states (105 atoms): 71 s on 16 vCPUs (AMD EPYC).", "HSE06-D3(BJ) single points on 3 structures in the DFT code, with a search for lower electronic states (105 atoms): 884 s on 16 vCPUs (Intel Xeon).", "ωB97M-V single points on 3 structures in the DFT code, with a search for lower electronic states (105 atoms): 1,694 s on 16 vCPUs (AMD EPYC).", "r²SCAN+rVV10 force constants by finite differences in the DFT code, 4 runs (99 to 105 atoms): 190 to 1,221 s each on 16 vCPUs (AMD EPYC, Intel Xeon).", "r²SCAN+rVV10 force constants by finite differences in the DFT code (6 atoms): 108 s on 8 vCPUs (AMD EPYC)."]}